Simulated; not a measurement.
{"formula": "HfZr2Mn8Al", "space_group": "P3m1", "property": "Bader charges", "method": {"name": "r²SCAN, with Bader's analysis of the density", "program": "our DFT code", "known_error": "In our tests on over 100 crystals, our DFT code's and VASP's mean charges of an element differed by 0.01 e in the median, and by about 0.3 e at most, in perchlorates, where our DFT code's match a calculation with all the electrons."}, "notes": ["Sites are numbered by element in the order of the structure's list, and are given only where an element's atoms differ by 0.05 e or more.", "A range is over the atoms of one site, which the magnetic order or its distortion makes unlike.", "A Bader charge is not an oxidation state: in a salt it's usually smaller, and in an alloy it also counts how the atoms share the space.", "Our own script averages the atoms' charges, and gives any maximum of the density on a bond between two like atoms of a non-metal or metalloid to those atoms.", "Electrons between the atoms, as in an electride, count as an atom's unless the density has a maximum there.", "The values leave out spin–orbit coupling.", "The remaining notes are on the crystal's structure and ground state.", "A non-collinear magnetic order, of which none was calculated, may be lower.", "r²SCAN can give a metal moments that are too large, or that the real one lacks, and can choose the wrong order.", "r²SCAN's large moments on Mn made several metals' volumes over 5% too large in our tests."], "caution": "The crystal's structure or ground state is in some doubt; see the notes after the results.", "structure": {"cell": {"a": 5.141, "c": 8.194}, "sites": [["Hf", "1a", 0, 0, 0], ["Zr", "1a", 0, 0, 0.3635], ["Zr", "1b", "1/3", "2/3", 0.5165], ["Mn", "1c", "2/3", "1/3", 0.4343], ["Mn", "1c", "2/3", "1/3", 0.9359], ["Mn", "3d", 0.4953, 0.5047, 0.183], ["Mn", "3d", 0.8379, 0.1621, 0.6915], ["Al", "1b", "1/3", "2/3", 0.8799]], "relaxed_in": "r²SCAN", "starting_structure": "a calculated one, made by putting other elements into a structure from the Materials Project or the Crystallography Open Database and relaxing it with the learned potential PET-OMat"}, "values": {"mean_charges_e": {"Hf": 1.18, "Zr": 1.19, "Mn": -0.48, "Al": 0.29}, "charges_of_unlike_sites_e": {"Mn1": -0.53, "Mn2": -0.41, "Mn3": -0.52, "Mn4": {"from": -0.48, "to": -0.41}}, "mean_basin_volumes_Å3": {"Hf": 15.6, "Zr": 15.5, "Mn": 15.7, "Al": 15.2}}, "ground_state": {"method": "r²SCAN", "program": "our DFT code", "energy_above_hull_meV_per_atom": 41, "magnetic_order": "antiferromagnetic"}, "notes_on_the_results": {"notes": ["The remaining notes are on the crystal's structure and ground state.", "In its magnetic order, a distortion strains the crystal by up to 1.4% and shifts atoms by up to 0.07 Å, which is averaged out in the structure that is given."]}, "run_times": {"this_property": ["Our DFT code, r²SCAN single point with Bader charges (24 atoms, 240 k-points, spin-polarised): 2.5 min on 16 vCPUs (AMD EPYC)."]}}